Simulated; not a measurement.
{"formula": "Zn2Sn2AsP3", "space_group": "C2", "property": "Seebeck coefficient against doping and temperature", "of": {"carriers": "holes"}, "method": {"name": "Boltzmann equation at a constant relaxation time, on HSE06's bands with spin–orbit coupling, as our own script fitted them to its levels and r²SCAN's", "program": "The DFT code and BoltzTraP2 26.3.1", "known_error": "In our tests on 16 doped crystals with gaps under 1 eV in r²SCAN, it missed 66 measured coefficients by 20 μV/K in the median, and nine in ten by under 70."}, "notes": ["BoltzTraP2 interpolated the bands from 587 k-points that symmetry leaves distinct, and misses further points near the edges by about 2 meV.", "Each mass is that of one parabolic band with as many holes and the same conductivity or Seebeck coefficient.", "The values without an axis are for grains of all orientations side by side. In so low a symmetry the axes are the conductivity's principal ones, which are found anew at each doping and temperature.", "While one sign of carrier conducts, the coefficient depends on how the relaxation time changes with energy, and not on its length. The second set of values has scattering in proportion to the density of states, which in doped crystals missed measurements by more, nearly always falling short, and sometimes had the wrong sign.", "Doping only moves the Fermi level in the static crystal's bands, which is crude at 10²¹ per cm³. Phonon drag and polarons are left out, and whether the crystal can be so doped or so heated isn't calculated."], "structure": {"cell": {"a": 12.781, "b": 5.695, "c": 5.71, "beta": 116.55}, "sites": [["Zn", "4c", 0.1293, 0, 0.8695], ["Sn", "4c", 0.1256, 0.512, 0.379], ["As", "2a", 0, 0.229, 0], ["P", "2b", 0, 0.7797, 0.5], ["P", "4c", 0.2501, 0.2582, 0.7693]], "relaxed_in": "r²SCAN", "starting_structure": "a calculated one from the Open Quantum Materials Database"}, "values": {"net_doping_per_cm3": [1e+18, 1e+19, 1e+20, 1e+21], "seebeck_coefficient_microvolt_per_K": {"300 K": [443, 260, 122, 37], "600 K": [581, 385, 208, 74], "900 K": [651, 454, 264, 107]}, "seebeck_coefficient_with_scattering_by_density_of_states_microvolt_per_K": {"300 K": [328, 155, 59, 17], "600 K": [470, 278, 127, 38], "900 K": [551, 357, 182, 59]}, "seebeck_coefficient_by_axis_microvolt_per_K": {"best conducting": {"300 K": [424, 242, 113, 35], "600 K": [563, 369, 196, 70], "900 K": [636, 439, 252, 102]}, "second": {"300 K": [451, 265, 122, 39], "600 K": [583, 387, 209, 76], "900 K": [653, 456, 266, 108]}, "third": {"300 K": [487, 297, 141, 39], "600 K": [612, 415, 229, 78], "900 K": [673, 476, 282, 112]}}, "conductivity_over_relaxation_time_1e18_per_ohm_m_s": {"300 K": [0.069, 0.67, 6.1, 60], "600 K": [0.063, 0.62, 6.1, 58], "900 K": [0.061, 0.61, 6.0, 57]}, "conductivity_over_relaxation_time_by_axis_1e18_per_ohm_m_s": {"best conducting": {"300 K": [0.11, 1.0, 8.1, 66], "600 K": [0.084, 0.83, 7.7, 65], "900 K": [0.076, 0.75, 7.3, 63]}, "second": {"300 K": [0.066, 0.65, 6.1, 61], "600 K": [0.062, 0.62, 6.1, 60], "900 K": [0.061, 0.61, 6.0, 58]}, "third": {"300 K": [0.034, 0.35, 4.1, 52], "600 K": [0.041, 0.42, 4.5, 51], "900 K": [0.046, 0.46, 4.7, 50]}}, "undoped_seebeck_coefficient_microvolt_per_K": {"900 K": -389}, "undoped_seebeck_coefficient_with_scattering_by_density_of_states_microvolt_per_K": {"900 K": -749}, "undoped_seebeck_coefficient_by_axis_microvolt_per_K": {"best conducting": {"900 K": -320}, "second": {"900 K": -396}, "third": {"900 K": -465}}, "undoped_conductivity_over_relaxation_time_1e18_per_ohm_m_s": {"900 K": 0.00092}, "undoped_conductivity_over_relaxation_time_by_axis_1e18_per_ohm_m_s": {"best conducting": {"900 K": 0.001}, "second": {"900 K": 0.00093}, "third": {"900 K": 0.00082}}, "undoped_carriers_of_each_sign_per_cm3": {"900 K": 4000000000000000.0}, "fermi_level_below_the_valence_band_top_eV": {"300 K": [-0.06, 0.01, 0.11, 0.35], "600 K": [-0.19, -0.07, 0.07, 0.34], "900 K": [-0.35, -0.17, 0.02, 0.32]}, "conductivity_mass_in_electron_masses": {"300 K": [0.41, 0.42, 0.46, 0.47], "600 K": [0.45, 0.45, 0.46, 0.48], "900 K": [0.47, 0.47, 0.47, 0.49]}, "seebeck_mass_in_electron_masses": {"300 K": [0.68, 0.73, 0.99, 1.3], "600 K": [0.98, 1.0, 1.1, 1.3], "900 K": [1.1, 1.1, 1.2, 1.3]}, "highest_power_factor_over_relaxation_time_1e10_W_per_m_K2_s": {"300 K": 11, "600 K": 36, "900 K": 66}, "doping_at_that_power_factor_per_cm3": {"300 K": 4e+20, "600 K": 5e+20, "900 K": 7e+20}, "seebeck_coefficient_at_that_power_factor_microvolt_per_K": {"300 K": 73, "600 K": 113, "900 K": 127}, "with_a_coefficient_of_at_least_100_microvolt_per_K": {"highest_power_factor_over_relaxation_time_1e10_W_per_m_K2_s": {"300 K": 10}, "doping_at_that_power_factor_per_cm3": {"300 K": 2e+20}, "seebeck_coefficient_at_that_power_factor_microvolt_per_K": {"300 K": 101}}, "gap_of_these_bands_eV": 1.37}, "ground_state": {"method": "r²SCAN", "program": "dft", "energy_above_hull_meV_per_atom": 3, "magnetic_order": "none"}, "notes_on_the_results": {"notes": ["The bands are r²SCAN's, corrected by a fit to HSE06's own levels at 49 k-points. Near the edges the fit misses a point that is left out of it by about 4 meV, on average.", "The bands have a gap of 1.37 eV, against a gap of 0.96 eV in r²SCAN with spin–orbit coupling.", "Within 0.3 eV of their top, the valence bands have maxima at Γ (one valley), at Γ (one valley, 0.04 eV lower) and at Γ (one valley, 0.20 eV lower).", "The undoped values hang on the gap, and the coefficient above all on the assumption that electrons and holes have the same relaxation time. At 900 K they hold only for a perfect crystal, since a real one's defects can outnumber so few carriers. At 300 and 600 K the gap is too wide for the sums to give them.", "The highest power factor is sought among the dopings of 10¹⁷ to 10²¹ per cm³ that give the coefficient the carriers' own sign, and leave the Fermi level within 0.5 eV of the gap. At 300 K its coefficient is under 100 μV/K in size, so the carriers' own conduction of heat would leave a poor thermoelectric.", "The remaining notes are on the crystal's structure and ground state.", "At its size, the gap in r²SCAN is typically 20 to 40% too narrow, by our tests, and can be under half the real one."]}, "run_times": {"this_property": ["r²SCAN+SOC single point with band energies, 10 runs (8 atoms, 96 k-points): from 14 s (bands at 10 k-points) to 44 s (bands at 131 k-points) on 16 vCPUs (AMD EPYC), summing to 4.3 min.", "Gaussian-process model of a hybrid's correction to the bands, 3 runs: 2 to 3 s each on 4 vCPUs (AMD EPYC), summing to 7 s.", "HSE06+SOC single point with band energies, 2 runs (8 atoms, 3×3×3 k-mesh, light settings): 2.8 min (bands at 17 k-points) and 3.3 min (bands at 22 k-points) on 16 vCPUs (AMD EPYC).", "BoltzTraP2, band interpolation and Boltzmann transport (8 atoms, 14 bands, 587 irreducible k-points): 30 s on 4 vCPUs (AMD EPYC).", "BoltzTraP2, band interpolation and search for valleys (8 atoms, 14 bands, 587 irreducible k-points): 27 s on 4 vCPUs (AMD EPYC).", "Together these used 2.8 vCPU-hours."]}}